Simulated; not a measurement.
{"formula": "GdCu3Mn4O12", "space_group": "Im-3", "property": "relaxed structure and formation energy", "method": {"name": "r²SCAN+U (U = 1.7 eV on Mn)", "program": "dft", "known_error": "On oxides and halides with a U in our tests, it missed measured formation enthalpies by 0.03 eV per atom and volumes by 1% on average. Its competing phases and elements may have used any of our builds. Put on one zero, their energies agreed within 0.13 meV per atom in nine of ten, but about one magnetic run in fifty ended in another state."}, "notes": ["A learned potential took the relaxation's first steps, and DFT finished it. No distortion of lower symmetry was looked for, except any that an order of spins or orbitals brings, so the crystal may be unstable against one.", "The hull is built from a list of measured and predicted phases of these elements, in the same method. Most of those were relaxed by a learned potential and then loosely by DFT, which in a few left the potential's cell as it was.", "The energies of the metals with a U, and of O₂, F₂ and Cl₂, each have a shift that is fitted to measured formation enthalpies.", "The states at the Fermi level are averaged over about 0.1 eV.", "Our list of phases has no other structure of this formula, so none was compared.", "r²SCAN binds monovalent Cu in oxides too weakly against divalent Cu and the metal, by about 0.1 eV for each Cu atom in our test against measurement. So it makes Cu₂O unstable against CuO and Cu, though the real one is stable.", "r²SCAN+U can choose the wrong magnetic order, or give one to a crystal that really has none."], "caution": "Some of these results are doubtful; see the notes after them.", "structure": {"cell": {"a": 7.271}, "sites": [["Gd", "2a", 0, 0, 0], ["Cu", "6b", 0, 0.5, 0.5], ["Mn", "8c", 0.25, 0.25, 0.25], ["O", "24g", 0, 0.1781, 0.2991]], "relaxed_in": "r²SCAN+U (U = 1.7 eV on Mn)", "before_relaxation": {"source": "a calculated one from the Materials Project", "space_group": "Im-3", "cell": {"a": 7.428}, "sites": [["Gd", "2a", 0, 0, 0], ["Cu", "6b", 0, 0.5, 0.5], ["Mn", "8c", 0.25, 0.25, 0.25], ["O", "24g", 0, 0.1671, 0.3045]]}}, "values": {"formation_energy_eV_per_atom": -1.853, "energy_above_hull_meV_per_atom": 6, "band_gap_eV": 0.0, "states_at_fermi_level_per_eV_per_atom": 0.17, "unenhanced_sommerfeld_coefficient_mJ_per_K2_per_mol_of_atoms": 0.4, "density_g_per_cm3": 6.56, "volume_Å3_per_atom": 9.61, "magnetic_order": "ferrimagnetic", "kind_of_order_is_decided_in_this_method": false, "net_moment_μB_per_formula_unit": 3.0, "dimensions_of_bonding": 3, "is_polar": false, "nearest_neighbours_Å": {"Mn–O": 1.92, "Cu–O": 1.95, "Gd–O": 2.53}, "neighbours": {"Gd": "12 O at 2.53 Å [GdO₁₂ icosahedron]", "Cu": "8 O (4 at 1.95 and 4 at 2.76 Å) [CuO₄ square, angles 83 to 97°; 4 more O at 3.20 Å]", "Mn": "6 O at 1.92 Å [MnO₆ octahedron]", "O": "2 Mn at 1.92 Å, 2 Cu at 1.95 and 2.76 Å and 1 Gd at 2.53 Å"}, "shortest_distances_of_other_pairs_Å": {"Gd–Mn": 3.15, "Cu–Mn": 3.15, "Gd–Cu": 3.64, "Cu–Cu": 3.64, "Mn–Mn": 3.64}, "lowest_mixture_of_other_formulas": [{"formula": "GdMn2O5", "space_group": "Pbam", "share_of_atoms": 0.4, "formation_energy_eV_per_atom": -2.637, "structure_is_from": "the Materials Project"}, {"formula": "CuO", "space_group": "C2/c", "share_of_atoms": 0.3, "formation_energy_eV_per_atom": -0.845, "structure_is_from": "the Materials Project"}, {"formula": "MnO2", "space_group": "P4_2/mnm", "share_of_atoms": 0.3, "formation_energy_eV_per_atom": -1.836, "structure_is_from": "the Materials Project"}], "energy_above_that_mixture_meV_per_atom": 6}, "notes_on_the_results": {"notes": ["Through its 12 O, Gd shares faces with 8 Mn, edges with 6 Cu, and corners with 12 Cu. Through its 8 O, Cu shares edges with 2 Gd, 4 Cu and 8 Mn, and corners with 4 Gd. Through its 6 O, Mn shares faces with 2 Gd, edges with 6 Cu, and corners with 6 Mn (Mn–O–Mn 142°).", "The formation energy is relative to ferromagnetic hcp Gd, fcc Cu, Mn's fitted energy and O₂'s fitted energy.", "The relaxed crystal is itself among the listed phases, one from the Materials Project, and the Materials Project or the COD lists a sample in its space group.", "The magnetic order is undecided, since the lowest states are too close to rank with confidence.", "Occupations of the d shells' natural orbitals, out of 1 for each spin, with U = 1.7 eV on Mn: Mn, majority 0.99 × 3, 0.57 × 2 and minority 0.27 × 2, 0.13, 0.11 × 2.", "The electrons with a U may settle in several states, and this is the lowest that a search found in this cell.", "The crystal comes out as a metal with its U, which suits insulators: a U favours moments, and an order of charges or orbitals that would open a gap can be missed."]}, "run_times": {"relaxation_and_ground_state": ["r²SCAN+U single point, 14 runs (20 atoms, spin-polarised): from 6 s (3×3×3 k-mesh, light settings) to 34 s (4×4×4 k-mesh) on 4 vCPUs (AMD EPYC), summing to 4.0 min.", "r²SCAN+U single point, 25 runs (spin-polarised): from 11 s (20 atoms, 6×6×6 k-mesh, light settings) to 64 s (20 atoms, 8×8×8 k-mesh) on 16 vCPUs (AMD EPYC), summing to 9.3 min.", "r²SCAN+U search for the lowest filling of the orbitals, 2 runs (20 atoms, 3×3×3 k-mesh, spin-polarised, light settings): 19 s to 2.0 min each on 4 vCPUs (AMD EPYC).", "r²SCAN+U single point, 2 runs (20 atoms, 4×4×4 k-mesh, spin-polarised): 95 s to 2.0 min each on 4 vCPUs (AMD EPYC).", "r²SCAN+U relaxation, 2 runs (20 atoms, 6×6×6 k-mesh, spin-polarised, 6 steps): 16 to 66 s each on 16 vCPUs (AMD EPYC).", "r²SCAN+U single point with band energies, 3 runs (20 atoms, 8×8×8 k-mesh, spin-polarised): from 13 s (bands at 19 k-points) to 22 s (bands at 90 k-points) on 16 vCPUs (AMD EPYC), summing to 49 s.", "Together these used 3.7 vCPU-hours."]}}